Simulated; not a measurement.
{"subject": "A step of wet etching: the Hf–O bond of Hf(OH)₃–OSi(OH)₃, attacked in water by HF with H₃O⁺, with 3 further water molecules", "context": "The cluster is a free molecule that stands for one site of a silicate of Hf, with no lattice to hold it. A metal starts with at most four neighbours here, fewer than it has in many solids, and so may react far more easily than its film. Its levels include its uptake of water, which is taken to be fast, so they aren't like for like with a nonmetal's. It can take up only the case's own few waters, which it shares with any second metal, so it may still have too few. The etchant is met in acidified HF. Clusters and etchants are crossed systematically, so this needn't be a workable etch, and one step's rate isn't a film's etch rate.", "cluster_smiles": "O[Si](O)(O)[O:2][Hf:1]([OH])([OH])[OH]", "etchant_smiles": "[FH:3].[OH3+]", "numbered_atoms": "1 is the centre, 2 leaves it, and 3 or an atom like it attacks. Protons on N, O, S and halogens are free to move, so the names are of the starting forms.", "total_charge": 1, "method": {"search": "A learned potential (OrbMol-v2), with a correction for the solvent that we fitted to DFT, searched at random for the complexes, intermediates and saddles, with protons passing directly or by way of the other molecules. It kept only paths on which the named etchant breaks the named bond, though a water may bind the centre too, and which leave the cluster's other bonds whole. So an attack by another of the molecules, on another bond or on a capping group may be faster. It also left out structures with a further bridge to a metal, which can be much lower. Most of that search ran on a quicker network that we taught to copy the potential, which then refined the lowest. A second search tried more of the waters on each metal, and other ways of sharing them and their protons, at the minima and saddles of the likelier paths, and a third did so again at those that then seemed to decide the barrier. DFT converged those that seemed clearly lower, and ωB97M-V chose among them. B3LYP-D4 binds each of a metal's ligands about 10 kJ/mol more weakly than ωB97M-V. That, and its liking for H₃O⁺, were then allowed for in choosing those forms, the paths and the side wells. All structures are closed shells, so no path by way of radicals, or of the solid's own electrons and holes, was searched.", "structures_and_vibrations": "B3LYP-D4 in PySCF, in a C-PCM continuum of water with SMD's radii (but at least 2 Å for metals), then converged the lowest candidates, followed each saddle downhill to both its ends by relaxations in short steps, and gave the vibrations, by differences of its forces. Its basis is def2-SVP on H to F, and def2-TZVP on heavier atoms without the main groups' f functions, with diffuse functions on N, chalcogens and halogens. Every structure, vibration and energy here is from DFT or beyond. ", "energies": "Final energies are single points by PySCF, in the def2-TZVPD basis with density fitting, in SMD's continuum of water at 25 °C, with SMD18's radii for Br and I and at least 2 Å for each metal. Elements past Kr have def2's scalar-relativistic core potentials, and there is no other relativity, no spin–orbit coupling and no counterpoise correction. The second continuum is C-PCM, with 1.2 times the van der Waals radii (1.32 Å for H, and at least 2.4 Å for metals) and no surface tensions. The values in a vacuum are on the same structures. There most ions with two or more negative charges don't bind their last electrons, which only the basis holds in. CCSD(T) is a composite estimate of its basis limit in a vacuum, with ωB97M-V's solvation energy added: Hartree–Fock in quadruple zeta, MP2's correlation extrapolated from triple and quadruple zeta (both by PySCF), and Psi4's DLPNO-CCSD(T) less its local MP2 in triple zeta, with its normal cut-offs, but for a tight one on pairs and looser ones on triples. The bases are jun-cc-pV(n+d)Z for H, B to F and Al to Cl, cc-pwCVnZ for the d block, and aug-cc-pwCVnZ less its highest diffuse shell for the heavier p block, with core potentials from Cu on. The d block's outer cores and the heavier p block's d shells are correlated, and other cores are frozen. On 14 small reactions of ours, the local approximation was 0.014 eV (0.6% of their mean size) from canonical CCSD(T) on average, and at most 0.04 eV (3%), and bound every complex a little too weakly.", "charges_and_bond_orders": "Charges, Wiberg's bond orders (both in intrinsic atomic orbitals) and frontier levels are ωB97M-V's in SMD. Atoms are numbered by their lines in that point's own structure, and angles are in degrees.", "free_energies": "A free energy adds to each method's energy the zero-point and thermal terms of a rigid rotor and harmonic oscillator, with Grimme's free-rotor entropy for soft modes, at 1 mol/L. Each state is the lowest arrangement that was found for it, with no symmetry number or entropy of conformers, so values are for one bond. Changes of conformer and of hydrogen bonds, the moves of protons away from an intermediate's centre or within the reactants' and products' complexes, and a metal's uptake of water are all taken to be fast.", "barriers_and_rates": "The barrier is the largest rise in free energy along the path, from the separate reactants, their complex, or any intermediate that is reached before that rise's top. B3LYP-D4, with estimated thermal terms, judges which minima off the path are so reached. But where such a minimum seemed deep enough to raise the barrier, and its way in lay within about 30 kJ/mol of that top, ωB97M-V at 25 °C settles it for all methods. Every method's barrier is along the path that is lowest by ωB97M-V, which needn't be its own lowest. Rates are Eyring's, with no tunnelling or recrossing. The continuum is that of pure water at 25 °C at every temperature, which is a rough stand-in for a hot or concentrated bath, and its own entropy is counted in the energy. Bringing molecules together costs a gas's entropy here, so a barrier from the separate reactants probably grows too fast with temperature, by roughly 15 kJ/mol in 100 K, and these rates give no reliable activation energy."}, "known_errors": "These calculations missed their check against measurements, in every method. On 31 measured rates of molecules in water, ωB97M-V's barriers are 13 kJ/mol (17%) off on average, which is over a hundredfold in rate. It orders 49 of 53 clearly different pairs of molecules' rates rightly, but its differences are about as far off as the measured ones are large. Against 19 etch rates of Si, Ge and their compounds, each taken as one site's barrier, it's 27 kJ/mol (30%) off, and orders only 16 of 21 clear pairs rightly, so it doesn't predict selectivities. Its 22 activation energies are 30 kJ/mol (51%) too low on average. No molecule tested an oxidation, fluoride's attack on Si, or any bond of Si or Ge but Si–O, and nothing tested HfO₂, ZrO₂, a low-k film or any III–V compound but AlN. For metals, ωB97M-V's barriers are 15 kJ/mol (29%) too low on average for eight exchanges on dissolved Al and Ga. Against nine etch rates of metals' oxides they are 44 (54%) too low, and order only 8 of 14 clear pairs rightly. In our own tests, three new searches in place of the one, with an earlier and less thorough way of following them up, moved 102 barriers by 4 kJ/mol (6%) on average, 13 of them by over 10, and by at most 26. Converging and vibrating the structures again in a triple-zeta basis on every atom moved 21 smaller cases' barriers by 1.2 kJ/mol (1.4%) on average, and by at most 4. The forces leave out the grid's response. Adding it, on a finer grid, moved 34 structures' free energies by 0.3 kJ/mol on average (0.4% of a typical barrier), and by at most 3.", "separate_reactants": {"about": "The zero of every level is the cluster alone at 1 mol/L, and the etchant together with its waters at 1 mol/L, each in the continuum. That leaves out the coming together of HF and H₃O⁺ from a dilute bath, whose free energy is +21 kJ/mol by ωB97M-V at 1 mol/L, from three waters round each. Its metal has taken up no more water there, so the other levels include any that it then binds.", "cluster": {"centre": "Hf6", "centre's_charge": 1.9, "centre's_neighbours": [{"atoms": "Hf6–O5", "group": "O(Si), which leaves", "length_ang": 1.987, "bond_order": 0.79, "charge": -0.96, "hydrogen_bonds_accepted": 0}, {"atoms": "Hf6–O7", "group": "OH", "length_ang": 1.981, "bond_order": 0.89, "charge": -0.86, "hydrogen_bonds_accepted": 0, "angle_from_the_leaving_atom": 112}, {"atoms": "Hf6–O8", "group": "OH", "length_ang": 1.987, "bond_order": 0.88, "charge": -0.87, "hydrogen_bonds_accepted": 0, "angle_from_the_leaving_atom": 111}, {"atoms": "Hf6–O9", "group": "OH", "length_ang": 1.983, "bond_order": 0.88, "charge": -0.87, "hydrogen_bonds_accepted": 0, "angle_from_the_leaving_atom": 107}], "highest_filled_eV": -11.06, "lowest_empty_eV": 0.476, "imaginary_modes_counted_as_real_per_cm": ["8i"]}, "etchant_with_its_waters": {"molecules": "HF + H₃O⁺ + 3 H₂O", "highest_filled_eV": -12.274, "imaginary_modes_counted_as_real_per_cm": ["30i"]}}, "mechanism": "binding first: the metal takes a new group, beside its waters or in place of one, and the bond breaks afterwards", "lowest_path_found": [{"point": "the reactants' complex", "molecules": "HfSiH₁₂O₉²⁺ + F⁻ + 2 H₂O", "free_energy_at_25_C_kJ_per_mol": {"ωB97M-V": -90.3, "PBE0-D3(BJ)": -73.8, "r²SCAN-D4": -85.0, "LC-ωPBE-D3(BJ)": -85.0, "ωB97M-V in C-PCM": -101.0}, "energy_without_thermal_terms_by_ωB97M-V_kJ_per_mol": -181.1, "centre": "Hf6", "centre's_charge": 1.8, "centre's_neighbours": [{"atoms": "Hf6–O5", "group": "O(Si), which leaves", "length_ang": 1.983, "bond_order": 0.85, "charge": -0.92, "hydrogen_bonds_accepted": 0}, {"atoms": "Hf6–O7", "group": "OH", "length_ang": 1.952, "bond_order": 1.0, "charge": -0.79, "hydrogen_bonds_accepted": 0, "angle_from_the_leaving_atom": 103}, {"atoms": "Hf6–O8", "group": "OH₂", "length_ang": 2.19, "bond_order": 0.44, "charge": -0.69, "hydrogen_bonds_accepted": 0, "angle_from_the_leaving_atom": 89}, {"atoms": "Hf6–O9", "group": "OH₂", "length_ang": 2.176, "bond_order": 0.46, "charge": -0.7, "hydrogen_bonds_accepted": 0, "angle_from_the_leaving_atom": 89}, {"atoms": "Hf6–O11", "group": "OH₂", "length_ang": 2.248, "bond_order": 0.37, "charge": -0.68, "hydrogen_bonds_accepted": 0, "angle_from_the_leaving_atom": 172}, {"atoms": "Hf6–O13", "group": "OH₂", "length_ang": 2.225, "bond_order": 0.39, "charge": -0.73, "hydrogen_bonds_accepted": 0, "angle_from_the_leaving_atom": 96}]}, {"point": "saddle 1", "what": "Between the two ends of its descents, Hf6–F10 forms.", "unstable_mode_per_cm": "116i", "that_mode_mostly_changes": ["Hf6–F10"], "free_energy_at_25_C_kJ_per_mol": {"ωB97M-V": -63.9, "PBE0-D3(BJ)": -40.7, "r²SCAN-D4": -56.1, "LC-ωPBE-D3(BJ)": -52.3, "ωB97M-V in C-PCM": -74.1}, "energy_without_thermal_terms_by_ωB97M-V_kJ_per_mol": -166.4, "centre": "Hf6", "centre's_charge": 1.81, "centre's_neighbours": [{"atoms": "Hf6–O5", "group": "O(Si), which leaves", "length_ang": 1.994, "bond_order": 0.81, "charge": -0.94, "hydrogen_bonds_accepted": 0}, {"atoms": "Hf6–O7", "group": "OH", "length_ang": 1.954, "bond_order": 1.0, "charge": -0.79, "hydrogen_bonds_accepted": 0, "angle_from_the_leaving_atom": 106}, {"atoms": "Hf6–O8", "group": "OH₂", "length_ang": 2.214, "bond_order": 0.41, "charge": -0.7, "hydrogen_bonds_accepted": 0, "angle_from_the_leaving_atom": 157}, {"atoms": "Hf6–O9", "group": "OH₂", "length_ang": 2.251, "bond_order": 0.36, "charge": -0.71, "hydrogen_bonds_accepted": 0, "angle_from_the_leaving_atom": 91}, {"atoms": "Hf6–F10", "group": "F", "length_ang": 2.876, "bond_order": 0.1, "charge": -0.67, "hydrogen_bonds_accepted": 4, "angle_from_the_leaving_atom": 76}, {"atoms": "Hf6–O11", "group": "OH₂", "length_ang": 2.224, "bond_order": 0.42, "charge": -0.68, "hydrogen_bonds_accepted": 0, "angle_from_the_leaving_atom": 91}, {"atoms": "Hf6–O13", "group": "OH₂", "length_ang": 2.242, "bond_order": 0.38, "charge": -0.69, "hydrogen_bonds_accepted": 0, "angle_from_the_leaving_atom": 85}]}, {"point": "intermediate 1", "what": "an intermediate with the bond whole, and a new group other than water on the metal", "molecules": "HfSiH₁₀O₈F⁺ + 3 H₂O", "free_energy_at_25_C_kJ_per_mol": {"ωB97M-V": -136.7, "PBE0-D3(BJ)": -114.8, "r²SCAN-D4": -123.0, "LC-ωPBE-D3(BJ)": -127.0, "ωB97M-V in C-PCM": -163.6}, "energy_without_thermal_terms_by_ωB97M-V_kJ_per_mol": -225.3, "centre": "Hf6", "centre's_charge": 1.79, "centre's_neighbours": [{"atoms": "Hf6–O5", "group": "O(Si), which leaves", "length_ang": 2.0, "bond_order": 0.79, "charge": -0.94, "hydrogen_bonds_accepted": 0}, {"atoms": "Hf6–O7", "group": "OH", "length_ang": 1.966, "bond_order": 0.95, "charge": -0.82, "hydrogen_bonds_accepted": 0, "angle_from_the_leaving_atom": 102}, {"atoms": "Hf6–O8", "group": "OH₂", "length_ang": 2.273, "bond_order": 0.35, "charge": -0.7, "hydrogen_bonds_accepted": 0, "angle_from_the_leaving_atom": 168}, {"atoms": "Hf6–O9", "group": "OH₂", "length_ang": 2.221, "bond_order": 0.4, "charge": -0.71, "hydrogen_bonds_accepted": 0, "angle_from_the_leaving_atom": 90}, {"atoms": "Hf6–F10", "group": "F", "length_ang": 1.983, "bond_order": 0.7, "charge": -0.57, "hydrogen_bonds_accepted": 0, "angle_from_the_leaving_atom": 96}, {"atoms": "Hf6–O11", "group": "OH₂", "length_ang": 2.262, "bond_order": 0.35, "charge": -0.72, "hydrogen_bonds_accepted": 0, "angle_from_the_leaving_atom": 90}]}, {"point": "saddle 2", "what": "Between the two ends of its descents, H24 moves from O12 to O5.", "unstable_mode_per_cm": "539i", "that_mode_mostly_changes": ["O12–H24", "O5–H24"], "free_energy_at_25_C_kJ_per_mol": {"ωB97M-V": -92.2, "PBE0-D3(BJ)": -74.6, "r²SCAN-D4": -87.1, "LC-ωPBE-D3(BJ)": -84.9, "ωB97M-V in C-PCM": -109.7}, "energy_without_thermal_terms_by_ωB97M-V_kJ_per_mol": -178.9, "centre": "Hf6", "centre's_charge": 1.83, "centre's_neighbours": [{"atoms": "Hf6–O5", "group": "OH(Si), which leaves", "length_ang": 2.21, "bond_order": 0.41, "charge": -0.92, "hydrogen_bonds_accepted": 0}, {"atoms": "Hf6–O7", "group": "OH₂", "length_ang": 2.301, "bond_order": 0.33, "charge": -0.7, "hydrogen_bonds_accepted": 0, "angle_from_the_leaving_atom": 80}, {"atoms": "Hf6–O8", "group": "OH", "length_ang": 2.01, "bond_order": 0.81, "charge": -0.83, "hydrogen_bonds_accepted": 1, "angle_from_the_leaving_atom": 94}, {"atoms": "Hf6–O9", "group": "OH₂", "length_ang": 2.256, "bond_order": 0.37, "charge": -0.71, "hydrogen_bonds_accepted": 0, "angle_from_the_leaving_atom": 85}, {"atoms": "Hf6–F10", "group": "F", "length_ang": 1.979, "bond_order": 0.71, "charge": -0.56, "hydrogen_bonds_accepted": 0, "angle_from_the_leaving_atom": 165}, {"atoms": "Hf6–O11", "group": "OH", "length_ang": 2.012, "bond_order": 0.82, "charge": -0.82, "hydrogen_bonds_accepted": 1, "angle_from_the_leaving_atom": 84}], "other_changing_bonds": [{"atoms": "O5–H24", "length_ang": 1.187, "bond_order": 0.43}, {"atoms": "O12–H24", "length_ang": 1.233, "bond_order": 0.4}]}, {"point": "intermediate 2", "what": "an intermediate with the bond whole, and a new group other than water on the metal", "molecules": "HfSiH₁₀O₈F⁺ + 3 H₂O", "free_energy_at_25_C_kJ_per_mol": {"ωB97M-V": -95.8, "PBE0-D3(BJ)": -77.2, "r²SCAN-D4": -86.4, "LC-ωPBE-D3(BJ)": -88.6, "ωB97M-V in C-PCM": -122.0}, "energy_without_thermal_terms_by_ωB97M-V_kJ_per_mol": -186.8, "centre": "Hf6", "centre's_charge": 1.79, "centre's_neighbours": [{"atoms": "Hf6–O5", "group": "OH(Si), which leaves", "length_ang": 2.286, "bond_order": 0.34, "charge": -0.85, "hydrogen_bonds_accepted": 0}, {"atoms": "Hf6–O7", "group": "OH₂", "length_ang": 2.254, "bond_order": 0.37, "charge": -0.7, "hydrogen_bonds_accepted": 0, "angle_from_the_leaving_atom": 84}, {"atoms": "Hf6–O8", "group": "OH", "length_ang": 1.938, "bond_order": 1.02, "charge": -0.79, "hydrogen_bonds_accepted": 0, "angle_from_the_leaving_atom": 94}, {"atoms": "Hf6–O9", "group": "OH₂", "length_ang": 2.245, "bond_order": 0.37, "charge": -0.71, "hydrogen_bonds_accepted": 0, "angle_from_the_leaving_atom": 80}, {"atoms": "Hf6–F10", "group": "F", "length_ang": 1.976, "bond_order": 0.71, "charge": -0.56, "hydrogen_bonds_accepted": 0, "angle_from_the_leaving_atom": 166}, {"atoms": "Hf6–O11", "group": "OH", "length_ang": 2.034, "bond_order": 0.75, "charge": -0.84, "hydrogen_bonds_accepted": 1, "angle_from_the_leaving_atom": 85}]}, {"point": "saddle 3", "what": "Between the two ends of its descents, Hf6–O5 breaks.", "unstable_mode_per_cm": "90i", "that_mode_mostly_changes": ["O5–Hf6"], "free_energy_at_25_C_kJ_per_mol": {"ωB97M-V": -74.0, "PBE0-D3(BJ)": -47.8, "r²SCAN-D4": -62.9, "LC-ωPBE-D3(BJ)": -61.4, "ωB97M-V in C-PCM": -86.8}, "energy_without_thermal_terms_by_ωB97M-V_kJ_per_mol": -177.2, "centre": "Hf6", "centre's_charge": 1.83, "centre's_neighbours": [{"atoms": "Hf6–O5", "group": "OH(Si), which leaves", "length_ang": 2.853, "bond_order": 0.12, "charge": -0.89, "hydrogen_bonds_accepted": 0}, {"atoms": "Hf6–O7", "group": "OH", "length_ang": 2.031, "bond_order": 0.76, "charge": -0.84, "hydrogen_bonds_accepted": 1, "angle_from_the_leaving_atom": 70}, {"atoms": "Hf6–O8", "group": "OH₂", "length_ang": 2.261, "bond_order": 0.38, "charge": -0.69, "hydrogen_bonds_accepted": 0, "angle_from_the_leaving_atom": 130}, {"atoms": "Hf6–O9", "group": "OH₂", "length_ang": 2.286, "bond_order": 0.35, "charge": -0.71, "hydrogen_bonds_accepted": 0, "angle_from_the_leaving_atom": 60}, {"atoms": "Hf6–F10", "group": "F", "length_ang": 1.974, "bond_order": 0.73, "charge": -0.55, "hydrogen_bonds_accepted": 0, "angle_from_the_leaving_atom": 155}, {"atoms": "Hf6–O11", "group": "OH₂", "length_ang": 2.254, "bond_order": 0.37, "charge": -0.69, "hydrogen_bonds_accepted": 0, "angle_from_the_leaving_atom": 77}, {"atoms": "Hf6–O13", "group": "OH", "length_ang": 2.03, "bond_order": 0.77, "charge": -0.84, "hydrogen_bonds_accepted": 1, "angle_from_the_leaving_atom": 78}]}, {"point": "the products' complex", "molecules": "HfH₈O₅F⁺ + SiH₄O₄ + 2 H₂O", "free_energy_at_25_C_kJ_per_mol": {"ωB97M-V": -103.4, "PBE0-D3(BJ)": -83.1, "r²SCAN-D4": -92.1, "LC-ωPBE-D3(BJ)": -93.9, "ωB97M-V in C-PCM": -119.7}, "energy_without_thermal_terms_by_ωB97M-V_kJ_per_mol": -195.1, "centre": "Hf6", "centre's_charge": 1.84, "centre's_neighbours": [{"atoms": "Hf6–O5", "group": "OH(Si), which leaves", "length_ang": 4.201, "bond_order": 0, "charge": -0.89, "hydrogen_bonds_accepted": 1}, {"atoms": "Hf6–O7", "group": "OH", "length_ang": 2.014, "bond_order": 0.81, "charge": -0.82, "hydrogen_bonds_accepted": 1}, {"atoms": "Hf6–O8", "group": "OH₂", "length_ang": 2.259, "bond_order": 0.37, "charge": -0.7, "hydrogen_bonds_accepted": 0}, {"atoms": "Hf6–O9", "group": "OH₂", "length_ang": 2.212, "bond_order": 0.41, "charge": -0.71, "hydrogen_bonds_accepted": 0}, {"atoms": "Hf6–F10", "group": "F", "length_ang": 1.974, "bond_order": 0.72, "charge": -0.56, "hydrogen_bonds_accepted": 0}, {"atoms": "Hf6–O11", "group": "OH₂", "length_ang": 2.28, "bond_order": 0.35, "charge": -0.71, "hydrogen_bonds_accepted": 0}, {"atoms": "Hf6–O13", "group": "OH", "length_ang": 2.014, "bond_order": 0.81, "charge": -0.81, "hydrogen_bonds_accepted": 1}]}], "barrier": {"at_25_C_kJ_per_mol": {"ωB97M-V": 62.6, "PBE0-D3(BJ)": 67.0, "r²SCAN-D4": 60.1, "LC-ωPBE-D3(BJ)": 65.5, "ωB97M-V in C-PCM": 76.8}, "range_over_the_methods_kJ_per_mol": 16.7, "that_range_as_percent_of_ωB97M-V's_barrier": 27, "by_ωB97M-V_it_runs": "from intermediate 1 to saddle 3", "its_parts_by_ωB97M-V_kJ_per_mol": {"energy_in_a_vacuum": 99.7, "the_continuum": -51.6, "zero_point_energy": 4.9, "thermal_enthalpy": -6.2, "minus_T_times_entropy": 15.9}, "the_same_rise_by_the_structures'_B3LYP-D4_kJ_per_mol": 77.4}, "rates": [{"celsius": 25, "barrier_by_ωB97M-V_kJ_per_mol": 62.6, "log10_of_the_rate_per_second_with_1_mol_per_L_of_etchant_with_its_parts_together": {"ωB97M-V": 1.8, "PBE0-D3(BJ)": 1.1, "r²SCAN-D4": 2.3, "LC-ωPBE-D3(BJ)": 1.3, "ωB97M-V in C-PCM": -0.7}}, {"celsius": 80, "barrier_by_ωB97M-V_kJ_per_mol": 65.0, "log10_of_the_rate_per_second_with_1_mol_per_L_of_etchant_with_its_parts_together": {"ωB97M-V": 3.2, "PBE0-D3(BJ)": 2.6, "r²SCAN-D4": 3.6, "LC-ωPBE-D3(BJ)": 2.8, "ωB97M-V in C-PCM": 1.2}}], "net_reaction": {"about": "That bond's reaction with the neutral reagent, between separate molecules in the continuum with no explicit water, each at 1 mol/L but for water, which is pure. Against eight measured equilibria, ωB97M-V's net reactions are 28 kJ/mol (109%) too favourable for the four in which HF replaces a borate's OH, and 6 (47%) off on average for the rest. Against the NBS tables (Wagman et al., J. Phys. Chem. Ref. Data 11, Suppl. 2, 1982), ωB97M-V in SMD hydrates a lone HF 14 kJ/mol (43%) too weakly, and a water 4 kJ/mol (16%) too strongly, which by itself makes the side with HF too high.", "smiles": "F + O[Si](O)(O)[O][Hf]([OH])([OH])[OH] >> O[Si](O)(O)O + [OH][Hf]([OH])([OH])[F]", "free_energy_at_25_C_kJ_per_mol": {"ωB97M-V": -39.2, "PBE0-D3(BJ)": -38.3, "r²SCAN-D4": -43.3, "LC-ωPBE-D3(BJ)": -40.0, "CCSD(T)": -35.7, "ωB97M-V in C-PCM": -32.9}, "energy_without_thermal_terms_by_ωB97M-V_kJ_per_mol": -32.7}, "starts_in_the_search": 10666, "series": ["M(OH)₃–OSi(OH)₃, in which what changes is the element M", "Hf(OH)₃–OSi(OH)₃ with each etchant"], "structures_ang": {"the separate cluster": ["O -0.300 -2.809 -0.740", "Si 0.590 -1.443 -0.924", "O 2.112 -1.805 -0.427", "O 0.526 -1.087 -2.529", "O 0.088 -0.215 -0.023", "Hf -0.553 1.296 1.098", "O 0.951 2.336 1.858", "O -1.568 0.622 2.669", "O -1.733 2.408 -0.042", "H -1.202 -2.825 -1.094", "H 2.586 -2.518 -0.880", "H 0.866 -0.228 -2.821", "H 1.786 2.543 1.414", "H -2.503 0.371 2.677", "H -1.649 3.352 -0.239"], "the reactants' complex": ["O 2.564 1.249 1.561", "Si 1.273 1.810 0.698", "O 1.584 1.867 -0.909", "O 0.917 3.364 1.067", "O 0.077 0.776 1.025", "Hf -1.170 -0.713 0.627", "O -2.370 -0.700 2.167", "O -2.364 0.651 -0.601", "O 0.326 -2.105 1.377", "F 2.070 -0.527 -1.692", "O -2.406 -2.451 -0.083", "O -0.910 2.096 -2.192", "O -0.271 -1.227 -1.342", "O 2.707 -1.475 0.676", "H 3.388 1.760 1.552", "H 1.840 0.977 -1.301", "H 0.661 3.580 1.976", "H -3.158 -1.061 2.588", "H -3.167 0.338 -1.049", "H 0.179 -3.062 1.311", "H 2.858 -0.631 1.149", "H -2.249 -2.986 -0.878", "H -1.849 1.246 -1.249", "H -3.164 -2.828 0.390", "H -1.164 3.031 -2.240", "H 0.000 2.091 -1.812", "H 1.306 -1.907 1.117", "H -0.781 -1.024 -2.142", "H 2.564 -1.189 -0.266", "H 0.709 -0.952 -1.525"], "saddle 1": ["O -3.006 -0.467 1.275", "Si -1.876 -1.612 0.896", "O -1.979 -2.107 -0.659", "O -2.203 -2.877 1.887", "O -0.445 -0.914 1.157", "Hf 1.105 0.170 0.528", "O 2.445 0.041 1.945", "O 2.537 1.045 -0.916", "O -0.239 1.359 -0.831", "F 0.049 -1.003 -1.876", "O 0.426 1.928 1.706", "O -2.111 2.107 0.925", "O 1.870 -1.770 -0.296", "O 1.867 0.273 -3.300", "H -3.947 -0.689 1.209", "H -1.266 -1.734 -1.244", "H -1.783 -3.729 1.699", "H 2.822 0.613 2.626", "H 3.480 0.880 -0.755", "H -1.066 1.708 -0.408", "H 1.109 -0.250 -2.933", "H 0.667 1.958 2.646", "H 2.357 0.842 -1.896", "H -0.545 2.142 1.629", "H -2.587 1.262 1.111", "H -2.765 2.822 0.957", "H -0.492 0.711 -1.525", "H 2.800 -1.809 -0.575", "H 1.469 0.947 -3.871", "H 1.309 -1.847 -1.111"], "intermediate 1": ["O 0.014 -1.945 2.524", "Si 0.038 -0.335 2.827", "O -0.666 -0.101 4.288", "O 1.589 0.225 2.968", "O -0.623 0.515 1.637", "Hf -1.388 1.061 -0.129", "O -3.294 0.646 0.108", "O -1.846 1.527 -2.306", "O 0.669 1.216 -0.952", "F -1.444 3.006 0.253", "O -1.111 -1.046 -0.904", "O 0.436 1.053 -3.661", "O 1.098 -2.217 -0.018", "O 2.620 0.029 0.405", "H 0.373 -2.212 1.647", "H -1.554 -0.456 4.444", "H 2.154 -0.159 3.657", "H -4.052 0.125 -0.182", "H -1.128 1.367 -2.973", "H 1.441 0.799 -0.472", "H -0.278 -1.533 -0.636", "H 3.547 0.260 0.242", "H 1.815 -1.542 0.020", "H -1.851 -1.657 -0.762", "H 0.819 1.713 -4.261", "H 0.549 0.199 -4.108", "H 0.811 1.122 -1.924", "H 1.480 -3.011 -0.424", "H -2.670 1.170 -2.673", "H 2.452 0.179 1.364"], "saddle 2": ["O 2.460 1.443 -1.986", "Si 1.730 1.572 -0.538", "O 2.824 1.889 0.627", "O 0.576 2.742 -0.669", "O 0.867 0.238 -0.126", "Hf -0.257 -0.166 1.734", "O -1.294 1.777 1.070", "O 0.450 -2.038 1.925", "O -1.859 -0.983 0.372", "F -1.562 -0.138 3.222", "O 1.177 0.954 2.592", "O 0.312 -1.336 -1.878", "O -1.998 0.134 -2.090", "O -0.532 -3.295 -0.260", "H 3.268 0.915 -2.073", "H 2.461 1.648 1.516", "H 0.831 3.673 -0.753", "H -0.803 2.302 0.391", "H 1.332 -2.263 2.254", "H -1.678 -1.917 0.116", "H 1.041 1.513 3.371", "H -0.618 -4.259 -0.306", "H -1.785 1.080 -2.158", "H 0.626 -0.549 -0.981", "H -0.529 -0.934 -2.205", "H 0.041 -2.173 -1.410", "H -2.007 -0.503 -0.486", "H -2.787 0.005 -2.640", "H -2.221 1.739 0.783", "H -0.065 -3.073 0.586"], "intermediate 2": ["O 2.106 -2.062 1.917", "Si 1.671 -1.505 0.447", "O 2.929 -1.024 -0.453", "O 0.811 -2.723 -0.190", "O 0.688 -0.146 0.589", "Hf 0.667 1.928 -0.374", "O -1.567 1.742 -0.150", "O 0.743 2.873 1.317", "O 0.225 0.668 -2.178", "F 0.442 3.481 -1.575", "O 2.642 1.584 -0.718", "O -1.339 -0.725 2.190", "O -2.731 -0.648 -0.165", "O -0.969 -1.668 -1.931", "H 2.784 -1.582 2.417", "H 2.970 -0.037 -0.628", "H 0.159 -2.474 -0.894", "H -1.964 2.219 0.596", "H 0.643 3.301 2.171", "H 0.101 1.063 -3.055", "H 3.330 2.042 -0.212", "H -1.330 -2.123 -2.707", "H -2.419 -0.855 0.746", "H -0.093 -0.288 1.207", "H -1.173 -1.516 2.728", "H -1.590 -0.031 2.821", "H -0.240 -0.222 -2.172", "H -3.697 -0.731 -0.156", "H -2.060 0.874 -0.229", "H -1.738 -1.415 -1.360"], "saddle 3": ["O 1.100 -3.067 2.799", "Si 1.221 -1.568 2.168", "O 2.739 -1.327 1.624", "O 0.732 -0.561 3.355", "O 0.252 -1.289 0.855", "Hf 0.398 1.383 -0.135", "O -0.255 1.382 1.788", "O 0.157 2.168 -2.242", "O 0.793 -0.367 -1.552", "F 0.585 3.343 0.009", "O -1.740 0.811 -0.563", "O -2.447 -1.191 1.071", "O 2.346 0.982 0.269", "O -0.677 0.134 -3.788", "H 1.512 -3.811 2.334", "H 2.795 -0.509 1.061", "H 0.329 0.262 2.964", "H -0.587 2.202 2.181", "H -0.227 1.587 -2.947", "H 0.236 -0.433 -2.364", "H -1.621 -0.079 -3.867", "H -1.968 0.582 -1.478", "H -0.174 3.070 -2.374", "H -2.124 0.100 0.019", "H -2.816 -0.959 1.939", "H -0.728 -1.352 0.982", "H 0.647 -1.168 -1.011", "H 2.813 1.621 0.831", "H -2.993 -1.922 0.739", "H -0.299 -0.026 -4.667"], "the products' complex": ["O 1.803 -3.822 3.014", "Si 1.445 -2.469 2.176", "O 2.747 -1.917 1.375", "O 0.862 -1.433 3.288", "O 0.308 -2.749 0.995", "Hf 0.572 1.390 0.325", "O -0.021 0.869 2.178", "O 0.667 1.868 -1.880", "O -0.172 -0.529 -0.487", "F 1.106 3.270 0.602", "O -1.561 2.116 -0.021", "O -2.993 1.310 -2.163", "O 2.411 0.580 0.464", "O -0.782 -0.031 -3.043", "H 2.174 -4.586 2.548", "H 2.681 -0.995 0.996", "H 0.527 -0.562 2.938", "H -0.901 1.049 2.541", "H 0.203 1.239 -2.500", "H -0.384 -0.643 -1.445", "H -1.682 0.355 -2.926", "H -2.103 1.829 -0.807", "H 0.461 2.769 -2.176", "H -2.162 2.144 0.740", "H -3.319 2.047 -2.705", "H -0.548 -3.117 1.269", "H -0.027 -1.404 -0.042", "H 3.231 1.083 0.582", "H -3.785 0.799 -1.929", "H -0.758 -0.461 -3.911"]}, "run_times": ["search by a learned potential (OrbMol-v2) plus a model of solvation (30 atoms): 663 s on 32 vCPUs (AMD EPYC).", "convergence of saddles, with the descents to their ends, by B3LYP-D4 in C-PCM water, in PySCF, 3 runs (30 atoms): 849 to 1,199 s each on 16 vCPUs (AMD EPYC, Intel Xeon).", "relaxation of the lowest candidates by B3LYP-D4 in C-PCM water, in PySCF, 5 runs (30 atoms): 529 to 797 s each on 16 vCPUs (AMD EPYC, Intel Xeon).", "search by a learned potential (OrbMol-v2) plus a model of solvation, 5 runs (15 to 30 atoms): 168 to 2,097 s each on 16 vCPUs (AMD EPYC, Intel Xeon).", "vibrations by B3LYP-D4 in C-PCM water, in PySCF, 7 runs (30 atoms): 876 to 1,198 s each on 32 vCPUs (AMD EPYC, Intel Xeon).", "def2-TZVPD single points in PySCF, in four functionals in SMD water, and in ωB97M-V also in C-PCM and a vacuum, 8 runs (30 atoms): 859 to 1,200 s each on 8 vCPUs (AMD EPYC, Intel Xeon).", "relaxation of the lowest candidates by B3LYP-D4 in C-PCM water, in PySCF (15 atoms): 341 s on 8 vCPUs (AMD EPYC).", "vibrations by B3LYP-D4 in C-PCM water, in PySCF (15 atoms): 235 s on 16 vCPUs (AMD EPYC).", "relaxation of the lowest candidates by B3LYP-D4 in C-PCM water, in PySCF, 8 runs (2 to 15 atoms): 12 to 165 s each on 4 vCPUs (AMD EPYC, Intel Xeon).", "vibrations by B3LYP-D4 in C-PCM water, in PySCF, 4 runs (2 to 15 atoms): 7 to 311 s each on 4 vCPUs (AMD EPYC).", "search by a learned potential (OrbMol-v2) plus a model of solvation, 3 runs (2 to 9 atoms): 11 to 249 s each on 4 vCPUs (AMD EPYC).", "def2-TZVPD single points in PySCF, in four functionals in SMD water, and in ωB97M-V also in C-PCM and a vacuum, 5 runs (2 to 15 atoms): 11 to 438 s each on 4 vCPUs (AMD EPYC, Intel Xeon)."]}